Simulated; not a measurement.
{"formula": "Zn4GaSn", "space_group": "F-43m", "property": "Mössbauer parameters", "of": {"nucleus": "119Sn"}, "method": {"name": "r²SCAN", "program": "dft", "known_error": "In our tests its isomer shifts missed 27 measured ones by 0.12 mm/s on average, and its splittings were typically a quarter off, and too large for tin(II)."}, "notes": ["The parameters are for atoms at rest. Velocities are for the γ ray of 23.87 keV.", "The isomer shift is against CaSnO₃ or SnO₂, from the density at the nucleus by a straight line that is fitted to the measured shifts of 27 sites. How well it ranks similar crystals hasn't been tested.", "The values leave out spin–orbit coupling.", "The remaining notes are on the crystal's structure and ground state.", "r²SCAN puts grey tin, the reference for Sn, about 0.1 eV per atom too far below white tin, the metal (against the real difference in Mehl et al., arXiv:2010.07168). So a metal's formation energy can be about 0.1 eV too high for each Sn atom, as our fit to measured intermetallics also finds, with a wide scatter. That changes its energy above the hull only where elemental Sn is a competing phase."], "values": {"sites": {"Sn": {"isomer_shift_mm_per_s": 2.81, "quadrupole_splitting_mm_per_s": 0}}}, "structure": {"cell": {"a": 7.478}, "sites": [["Zn", "16e", 0.6256, 0.6256, 0.6256], ["Ga", "4a", 0, 0, 0], ["Sn", "4c", 0.25, 0.25, 0.25]], "relaxed_in": "r²SCAN", "starting_structure": "a calculated one from the Alexandria database"}, "ground_state": {"method": "r²SCAN", "program": "dft", "energy_above_hull_meV_per_atom": 169, "magnetic_order": "none"}, "notes_on_the_results": {"notes": ["By Löwdin's projections, Sn's valence shell holds 1.76 s and 3.08 p electrons. These counts move charge from anions to cations, so they compare only between sites with like neighbours, and to about 0.03 electron. In a few test crystals an s electron was worth about +3.6 mm/s of shift, and a p electron −0.4."]}, "run_times": {"this_property": ["r²SCAN single point with electric field gradients, 2 runs (6 atoms): 23 s (16×16×16 k-mesh) and 26 s (12×12×12 k-mesh) on 4 vCPUs.", "r²SCAN single point (6 atoms, 1,024 k-points): 21 s on 4 vCPUs (Intel Xeon).", "Together these used 4.7 vCPU-minutes."]}}